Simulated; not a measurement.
{"formula": "Ca2IrGa12", "space_group": "P4/mmm", "property": "electric field gradients and quadrupole couplings", "method": {"name": "r²SCAN", "program": "dft", "known_error": "These runs use's own PAW data, which differ from the ground state's."}, "notes": ["The gradients are for atoms at rest. Vzz is the tensor's principal value of largest size. A coupling is the size of eQVzz/h, for the isotope's tabulated quadrupole moment Q (Stone, IAEA, INDC(NDS)-0833, 2021). A site's number counts its element's sites in the structure's order.", "Spin–orbit coupling is left out, which can move the gradients at and beside Ir. In our tests it moved some heavy elements' by next to nothing, and Bi's in Bi₂Se₃ by over half."], "caution": "Some of these results are doubtful; see the notes after them.", "values": {"sites": {"Ca": {"Vzz_1e21_V_per_m2": 1.23, "asymmetry": 0.0, "isotope": "43Ca", "quadrupole_coupling_size_MHz": 1.21, "highest_NQR_line_MHz": 0.26}, "Ir": {"Vzz_1e21_V_per_m2": -2.73, "asymmetry": 0.0, "Vzz_axis": "along c", "isotope": "191Ir", "quadrupole_coupling_size_MHz": 54.0, "highest_NQR_line_MHz": 27.0}, "Ga1": {"Vzz_1e21_V_per_m2": -1.81, "asymmetry": 0.0, "isotope": "69Ga", "quadrupole_coupling_size_MHz": 7.47, "highest_NQR_line_MHz": 3.73}, "Ga2": {"Vzz_1e21_V_per_m2": -2.78, "asymmetry": 0.0, "isotope": "69Ga", "quadrupole_coupling_size_MHz": 11.5, "highest_NQR_line_MHz": 5.74}, "Ga3": {"Vzz_1e21_V_per_m2": 8.27, "asymmetry": 0.31, "isotope": "69Ga", "quadrupole_coupling_size_MHz": 34.2, "highest_NQR_line_MHz": 17.4}, "Ga4": {"Vzz_1e21_V_per_m2": -8.28, "asymmetry": 0.91, "isotope": "69Ga", "quadrupole_coupling_size_MHz": 34.2, "highest_NQR_line_MHz": 19.3}}}, "structure": {"cell": {"a": 4.218, "c": 16.186}, "sites": [["Ca", "2g", 0, 0, 0.2478], ["Ir", "1a", 0, 0, 0], ["Ga", "2h", 0.5, 0.5, 0.1847], ["Ga", "2h", 0.5, 0.5, 0.3355], ["Ga", "4i", 0, 0.5, 0.0872], ["Ga", "4i", 0, 0.5, 0.4238]], "relaxed_in": "r²SCAN", "starting_structure": "a calculated one from the Alexandria database"}, "ground_state": {"method": "r²SCAN", "program": "dft", "energy_above_hull_meV_per_atom": 17, "magnetic_order": "none"}, "notes_on_the_results": {"notes": ["At Ir, a coarser mesh of k-points changes the gradient by 12%.", "By Löwdin's projections in the DFT code, Ir's d orbitals hold 8.20 electrons, and dxy + dx²−y² − (dxz + dyz)/2 − dz² is +0.02, with z along the axis of Vzz. These counts move charge from anions to cations, so they compare only between sites with like neighbours, and to about 0.03 electron. A positive imbalance makes Vzz more positive, but uneven p orbitals, which aren't counted, often outweigh it.", "The gradient at Ir is less sure than the known error says.", "At Ca, Ga1, Ga2, Ga3 and Ga4, a coarser mesh of k-points may change the gradient by up to a quarter, or by 0.04 × 10²¹ V/m² where it is small.", "Where the asymmetry is near 1, Vzz's sign and axis say little.", "The remaining notes are on the crystal's structure and ground state.", "The crystal's relaxation began in space group P4/nbm with 30 atoms in the primitive cell, and ended within 0.03 Å of the higher symmetry of space group P4/mmm."]}, "run_times": {"this_property": ["r²SCAN single point with electric field gradients (15 atoms, 676 k-points): 30 s on 4 vCPUs (Intel Xeon).", "r²SCAN single point with electric field gradients on a coarser k-mesh as a check (15 atoms, 288 k-points): 41 s on 4 vCPUs (Intel Xeon).", "r²SCAN single point (15 atoms, 288 k-points): 59 s on 4 vCPUs (Intel Xeon).", "Together these used 8.7 vCPU-minutes."]}}